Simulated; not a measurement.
{"formula": "NiAsO3", "space_group": "P1", "property": "electronic permittivity and Born charges", "method": {"name": "HSE06 perturbation theory, with the ions held, on the structure from r²SCAN+U (U = 2.4 eV on Ni), in its magnetic order", "program": "dft", "known_error": "In our tests of HSE06 on 15 magnetic insulators, beside four in which it gave no value or didn't finish, the electronic permittivity was typically 6% from the measured one, and no crystal's mean error was much over 10%, except in two compounds of Eu, whose values were 20 and 51% too high."}, "notes": ["The indices and the reflectance, at normal incidence, hold well below the gap and above the vibrations, and the polarisability is by Clausius and Mossotti's relation. A single permittivity is a mean over directions, and the single index and the reflectance follow from the mean electronic permittivity. The principal indices are listed lowest first, and the birefringence is their spread.", "Tensors have x along a and y in the plane of a and b, and a Born tensor is that of the atom at its site's listed position, with a row for each direction of the field. An element's sites are numbered in the structure's order.", "The structure's stability wasn't tested in HSE06.", "The remaining notes are on the crystal's structure and ground state.", "In our tests on oxides of divalent Mn or Ni, the gap in r²SCAN with a U was mostly too narrow, by up to 1.8 eV.", "r²SCAN+U can choose the wrong magnetic order, or give one to a crystal that really has none."], "caution": "Some of these results are doubtful; see the notes after them.", "structure": {"cell": {"a": 4.609, "b": 5.269, "c": 5.251, "alpha": 100.73, "beta": 96.08, "gamma": 103.76}, "sites": [["Ni", "1a", 0, 0, 0], ["Ni", "1a", 0.0898, 0.3214, 0.5608], ["As", "1a", 0.4008, 0.868, 0.562], ["As", "1a", 0.6367, 0.4897, 0.1022], ["O", "1a", 0.1748, 0.7313, 0.7636], ["O", "1a", 0.2086, 1.0015, 0.3584], ["O", "1a", 0.3166, 0.2761, 0.8984], ["O", "1a", 0.446, 0.562, 0.3995], ["O", "1a", 0.7516, 0.0569, 0.6884], ["O", "1a", 0.8124, 0.2702, 0.2226]], "relaxed_in": "r²SCAN+U (U = 2.4 eV on Ni)", "starting_structure": "a calculated one from the Open Quantum Materials Database"}, "values": {"electronic_permittivity": 3.85, "refractive_index": 1.96, "principal_refractive_indices": [1.932, 1.961, 1.993], "birefringence": 0.061, "reflectance_below_the_gap": 0.106, "electronic_polarisability_Å3_per_formula_unit": 6.99, "electronic_permittivity_tensor": [[3.81, 0.01, 0.06], [0.01, 3.95, 0.05], [0.06, 0.05, 3.79]], "born_charges_e": [{"site": "Ni1", "mean": 2.33, "tensor": [[2.26, -0.21, -0.11], [-0.05, 2.39, -0.05], [-0.02, 0.02, 2.34]]}, {"site": "Ni2", "mean": 2.28, "tensor": [[2.08, 0.27, 0.24], [0.1, 2.49, -0.05], [0.21, -0.27, 2.26]]}, {"site": "As1", "mean": 3.9, "tensor": [[3.84, -0.38, 0.13], [-0.22, 4.11, 0.25], [-0.06, 0.72, 3.76]]}, {"site": "As2", "mean": 2.83, "tensor": [[3.22, -0.42, 0.15], [-0.36, 2.16, 0.51], [0.18, 0.34, 3.1]]}, {"site": "O1", "mean": -1.79, "tensor": [[-1.67, -0.03, 0.49], [-0.03, -1.93, -0.1], [0.59, -0.12, -1.77]]}, {"site": "O2", "mean": -1.82, "tensor": [[-1.71, 0.53, -0.5], [0.48, -1.79, 0.19], [-0.5, 0.22, -1.97]]}, {"site": "O3", "mean": -2.01, "tensor": [[-1.92, -0.68, -0.58], [-0.57, -1.99, -0.34], [-0.89, -0.7, -2.11]]}, {"site": "O4", "mean": -2.06, "tensor": [[-2.0, 0.17, 1.19], [0.35, -1.76, -0.6], [1.24, -0.44, -2.42]]}, {"site": "O5", "mean": -1.78, "tensor": [[-2.09, -0.43, -0.44], [-0.48, -1.63, -0.06], [-0.41, -0.12, -1.63]]}, {"site": "O6", "mean": -1.87, "tensor": [[-2.02, 1.19, -0.57], [0.78, -2.05, 0.25], [-0.34, 0.33, -1.55]]}]}, "ground_state": {"method": "r²SCAN+U", "program": "dft", "energy_above_hull_meV_per_atom": 55, "magnetic_order": "antiferromagnetic"}, "notes_on_the_results": {"notes": ["The field's k-mesh was a little too coarse. So HSE06's response is corrected by half of the change that PBEsol+U shows from that mesh to a converged one, since HSE06's electronic permittivity changed by about that share in our tests. Uncorrected, the mean electronic permittivity is 3.81."]}, "run_times": {"this_property": ["HSE06 single point (20 atoms, 12 k-points, spin-polarised): 31 s on 16 vCPUs (AMD EPYC).", "HSE06 DFPT permittivity and Born charges with their ground state (20 atoms, 12 k-points, spin-polarised): 34 min on 16 vCPUs (AMD EPYC).", "PBEsol+U single point (20 atoms, 40 k-points, spin-polarised): 82 s on 4 vCPUs (AMD EPYC 7R43).", "PBEsol+U single point (20 atoms, 168 k-points, spin-polarised): 20 s on 16 vCPUs (AMD EPYC).", "PBEsol+U single point with band energies (20 atoms, 168 k-points, bands at 143 k-points, spin-polarised): 44 s on 16 vCPUs (AMD EPYC).", "PBEsol+U single point with band energies (20 atoms, 168 k-points, bands at 60 k-points, spin-polarised): 2.1 min on 4 vCPUs (Intel Xeon 6975P-C).", "PBEsol+U DFPT permittivity and Born charges with their ground state (20 atoms, 12 k-points, spin-polarised): 3.1 min on 4 vCPUs (AMD EPYC 9R45).", "PBEsol+U DFPT permittivity and Born charges with their ground state (20 atoms, 40 k-points, 256-point k-mesh for the field's response in a reduced basis, spin-polarised): 4.6 min on 32 vCPUs (Intel Xeon).", "Together these used 12 vCPU-hours."]}}